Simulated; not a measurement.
{"material": "Pm-3m MgAg(100) on I4₁/amd Zr₉S₂(001)", "family": "joints between two conductors", "design": {"substrate": "Zr9S2", "film": "MgAg", "fit": 1}, "method": "One abrupt interface between two stoichiometric slabs in vacuum, at 0 K, with the film strained to the substrate. Indices are on the axes of each space group's standard setting. Each crystal was relaxed beforehand in r²SCAN+rVV10 in VASP. The learned potential PET-MAD ranked its faces and endings, and with D3 chose the arrangement, and but for magnetic metals and some other magnets set the film's thinning and inner displacements and each slab's far face, which DFT holds as they are. r²SCAN+rVV10 in our DFT code (PAW, 480 eV, dipole correction) relaxed up to 6 Å on each side of the interface, and the same atoms of each slab alone, for up to three pairs of endings. The values are those of the pair with the highest work of separation less the cost of its two cuts, which is the potential's less what the bare slabs gain in DFT.", "check_against_measurements": {"summary": "The works were compared with published values for 30 pairs. The 6 pairs of solid elements, whose values rest on estimated surface energies, were 0.27 J/m² off (root mean square), but the 24 of a metal on a carbide, nitride or boride, mostly measured as liquid drops and then raised by 28% (the median by which the solid metals' calculated surface energies exceed their liquids' measured surface tensions), were 1.3 J/m² too high on average, and their differences hardly beat predicting none (1.15 against 1.26 J/m²). The work functions of 41 faces, nearly all of elements, were 0.31 eV off, and 0.11 eV too low on average. Works between other compounds, and the distance, are unchecked. About a fifth of the library was added after this comparison: most of its magnets, ordered alloys and semimetals, every crystal of over 24 atoms, and those with Pr, Nd or a noble gas.", "properties": {"work of separation": {"bar": "missed, with an error in a change of 1.18 J/m², against a bar of 0.45 and 1.44 for predicting no change", "least_change_taken_as_resolved": "1.45 J/m²"}, "contact potential": {"bar": "missed, with an error in a change of 0.41 eV, against a bar of 0.30 and 0.82 for predicting no change", "least_change_taken_as_resolved": "0.45 eV"}}}, "warnings": ["Only those faces of Zr₉S₂ that have small cells were tried, so it may have one of lower energy.", "Nothing tests how far the two crystals would react in time, or whether this interface could be grown. Other faces, endings or oxygen contents can give very different values."], "caution": "Some of these results are doubtful; see the notes after them.", "substrate": {"formula": "Zr9S2", "space_group": "I4_1/amd", "lattice_lengths_A": [9.785, 9.785, 19.189], "face": "(001)", "cells_in_the_ending": 1, "outer_planes_before_relaxing": "Zr₂, Zr₅ at 0.9 Å, Zr at 1.2 Å, Zr₂ at 2.0 Å", "on_the_relaxed_bare_face": "each element's outermost atom lies at a depth of 0.0 Å for Zr and 3.2 Å for S", "bare_work_function_eV": 3.66}, "film": {"formula": "MgAg", "space_group": "Pm-3m", "lattice_lengths_A": [3.286, 3.286, 3.286], "face": "(100)", "cells_in_the_ending": 1, "outer_planes_before_relaxing": "Ag, Mg at 1.6 Å", "on_the_relaxed_bare_face": "each element's outermost atom lies at a depth of 0.0 Å for Ag and 1.6 Å for Mg", "note": "The lattice lengths are the unstrained crystal's, and the bare levels the strained film's.", "bare_work_function_eV": 4.22}, "fit": "9 cells of MgAg(100) on 1 of Zr₉S₂(001), with [001] along [100], in 95.7 Å² and 138 atoms; the film is strained by −0.7% and −0.7% in the plane and +1.2% along its normal", "values": {"work_of_separation_J_per_m2": 2.87, "shortest_distance_across_A": 2.82, "contact_potential_eV": 0.56}, "standard_errors": {}, "definitions": {"work_of_separation_J_per_m2": "The energy to part the interface into two relaxed slabs, with the film still strained.", "shortest_distance_across_A": "The shortest distance between an atom of the substrate and one of the film.", "contact_potential_eV": "The film's work function less the substrate's, on the bare faces that join."}, "search": ["the learned potential PET-MAD, with D3's dispersion, relaxed 32 placings of 4 pairs of endings, and has a work of separation of 2.91 J/m² for this one", "Zr₉S₂ ends, before relaxing and in one cell of its face, in Zr₂, Zr₅ at 0.9 Å, Zr at 1.2 Å, Zr₂ at 2.0 Å", "MgAg ends, before relaxing and in one cell of its face, in Ag, Mg at 1.6 Å"], "other_endings": ["in the same DFT with MgAg ending in Mg, Ag at 1.6 Å, which ranks 0.50 J/m² behind: contact potential −0.19 eV and work of separation 2.36 J/m², with a bare work function of 3.47 eV for MgAg and Mg–Zr nearest across (its joined cell's furthest atom, of Mg, moved 2.14 Å; less sure, for a rearranged joined cell)", "in the same DFT with Zr₉S₂ ending in Zr₂, Zr₂ at 0.7 Å, S₄ at 1.1 Å, Zr₂ at 1.4 Å, which ranks 1.00 J/m² behind: contact potential +0.60 eV and work of separation 1.88 J/m², with a bare work function of 3.62 eV for Zr₉S₂ and Ag–S nearest across (its joined cell's furthest atom, of Ag, moved 1.26 Å; less sure, for a rearranged joined cell)"], "bonding": "shortest distance across 2.82 Å (Ag–Zr, the film's atom first); contacts within 1.17 times their covalent radii and 0.7 Å of both atoms' shortest: Ag–Zr 34.5 per nm² at 2.82–3.52 Å, Mg–Zr 2.1 per nm² at 3.27 Å", "structure": {"cell_A": [[9.785, 0.0, 0.0], [0.0, 9.785, 0.0], [0.0, 0.0, 40.32]], "symbols": "Zr Zr Zr Zr S S S S Zr Zr Zr Zr Zr Zr Zr Zr Zr Zr Zr Zr Zr Zr Zr Zr Zr Zr S S S S Zr Zr Zr Zr Zr Zr Zr Zr Zr Zr Zr Zr Zr Zr Zr Zr Zr Zr S S S S Zr Zr Zr Zr Zr Zr Zr Zr Zr Zr Zr Zr Zr Zr Mg Ag Mg Ag Mg Ag Mg Ag Mg Ag Mg Ag Mg Ag Mg Ag Mg Ag Mg Ag Mg Ag Mg Ag Mg Ag Mg Ag Mg Ag Mg Ag Mg Ag Mg Ag Mg Ag Mg Ag Mg Ag Mg Ag Mg Ag Mg Ag Mg Ag Mg Ag Mg Ag Mg Ag Mg Ag Mg Ag Mg Ag Mg Ag Mg Ag Mg Ag Mg Ag Mg Ag", "substrate_atoms": 66, "positions_from_the_learned_potential_A": [[8.41, 4.89, 7.14], [1.37, 4.89, 7.14], [9.78, 1.94, 7.39], [9.78, 7.86, 7.4], [7.19, 7.24, 7.33], [7.19, 2.55, 7.32], [2.59, 2.55, 7.32], [2.59, 7.24, 7.33], [2.44, 0.0, 7.99], [7.34, 0.0, 7.99], [4.89, 7.91, 8.6], [4.89, 1.88, 8.6], [6.3, 4.89, 9.02], [3.49, 4.89, 9.02], [9.78, 4.89, 9.84], [7.94, 2.49, 9.89], [1.84, 2.49, 9.9], [1.84, 7.3, 9.9], [7.94, 7.3, 9.9], [0.0, 0.0, 9.88], [3.48, 0.0, 10.88], [6.3, 9.78, 10.88], [4.89, 6.58, 11.27], [4.89, 3.21, 11.27], [7.63, 4.89, 12.0], [2.15, 4.89, 12.0], [2.66, 7.55, 12.34], [2.66, 2.23, 12.34], [7.12, 2.23, 12.34], [7.12, 7.55, 12.34], [9.78, 2.74, 12.69], [9.78, 7.04, 12.69], [1.68, 0.0, 13.4], [8.11, 0.0, 13.4], [4.89, 8.35, 13.76], [4.89, 1.43, 13.76], [4.89, 4.89, 14.56], [7.34, 3.15, 14.74], [7.34, 6.64, 14.74], [2.45, 6.64, 14.74], [2.45, 3.15, 14.74], [0.0, 4.89, 14.92], [0.0, 1.38, 15.71], [9.78, 8.29, 15.77], [3.21, 9.75, 16.09], [6.57, 9.75, 16.09], [4.89, 7.09, 16.96], [4.89, 2.68, 16.75], [2.24, 2.19, 17.09], [2.19, 7.54, 17.19], [7.59, 7.54, 17.19], [7.54, 2.19, 17.09], [7.06, 4.89, 17.49], [2.73, 4.89, 17.49], [9.78, 3.29, 17.97], [9.78, 6.53, 18.44], [1.37, 0.03, 18.48], [8.42, 0.03, 18.48], [4.89, 9.62, 18.98], [2.96, 7.36, 19.64], [6.82, 7.36, 19.64], [6.51, 2.26, 19.41], [3.28, 2.26, 19.41], [4.88, 4.89, 19.78], [8.17, 4.58, 20.29], [1.6, 4.6, 20.28], [4.87, 7.95, 33.18], [6.5, 6.32, 31.62], [4.87, 7.95, 29.94], [6.5, 6.32, 28.32], [4.87, 7.95, 26.65], [6.51, 6.46, 25.01], [4.87, 8.15, 22.9], [6.42, 6.08, 22.12], [8.13, 7.95, 33.18], [9.76, 6.32, 31.62], [8.13, 7.95, 29.94], [9.76, 6.32, 28.32], [8.13, 7.95, 26.65], [9.76, 6.48, 24.97], [8.09, 8.07, 23.2], [9.76, 6.37, 21.81], [1.6, 7.95, 33.18], [3.24, 6.32, 31.62], [1.61, 7.95, 29.94], [3.24, 6.32, 28.32], [1.61, 7.95, 26.65], [3.22, 6.45, 25.01], [1.65, 8.07, 23.2], [3.32, 6.08, 22.12], [4.87, 4.69, 33.18], [6.5, 3.06, 31.62], [4.87, 4.69, 29.94], [6.5, 3.06, 28.32], [4.87, 4.69, 26.65], [6.54, 2.93, 25.02], [4.87, 4.65, 23.75], [6.36, 3.16, 22.06], [8.13, 4.69, 33.18], [9.76, 3.06, 31.62], [8.13, 4.69, 29.94], [9.76, 3.06, 28.32], [8.13, 4.69, 26.65], [9.76, 2.94, 25.09], [8.24, 4.64, 23.53], [0.04, 1.95, 20.6], [1.6, 4.69, 33.18], [3.24, 3.06, 31.62], [1.61, 4.69, 29.94], [3.24, 3.06, 28.32], [1.61, 4.69, 26.65], [3.19, 2.94, 25.03], [1.48, 4.64, 23.52], [3.36, 3.16, 22.08], [4.87, 1.43, 33.18], [6.5, 9.58, 31.62], [4.87, 1.43, 29.94], [6.5, 9.58, 28.32], [4.87, 1.43, 26.65], [6.48, 9.58, 24.94], [4.87, 1.26, 23.21], [6.87, 0.04, 21.31], [8.13, 1.43, 33.18], [9.76, 9.58, 31.62], [8.13, 1.43, 29.94], [9.76, 9.58, 28.32], [8.13, 1.43, 26.65], [9.75, 9.6, 24.98], [8.24, 1.47, 23.18], [9.77, 8.95, 20.94], [1.6, 1.43, 33.18], [3.24, 9.58, 31.62], [1.61, 1.43, 29.94], [3.24, 9.58, 28.32], [1.61, 1.43, 26.65], [3.25, 9.57, 24.94], [1.51, 1.45, 23.21], [2.87, 0.05, 21.3]], "relaxed_positions_A": [[8.41, 4.89, 7.14], [1.37, 4.89, 7.14], [9.78, 1.94, 7.39], [9.78, 7.86, 7.4], [7.19, 7.24, 7.33], [7.19, 2.55, 7.32], [2.59, 2.55, 7.32], [2.59, 7.24, 7.33], [2.44, 0.0, 7.99], [7.34, 0.0, 7.99], [4.89, 7.91, 8.6], [4.89, 1.88, 8.6], [6.3, 4.89, 9.02], [3.49, 4.89, 9.02], [9.78, 4.89, 9.84], [7.94, 2.49, 9.89], [1.84, 2.49, 9.9], [1.84, 7.3, 9.9], [7.94, 7.3, 9.9], [0.0, 0.0, 9.88], [3.48, 0.0, 10.88], [6.3, 9.78, 10.88], [4.89, 6.58, 11.27], [4.89, 3.21, 11.27], [7.63, 4.89, 12.0], [2.15, 4.89, 12.0], [2.66, 7.55, 12.34], [2.66, 2.23, 12.34], [7.12, 2.23, 12.34], [7.12, 7.55, 12.34], [9.78, 2.74, 12.69], [9.78, 7.04, 12.69], [1.68, 0.0, 13.4], [8.11, 0.0, 13.4], [4.89, 8.35, 13.76], [4.89, 1.43, 13.76], [4.89, 4.89, 14.56], [7.34, 3.15, 14.74], [7.34, 6.64, 14.74], [2.45, 6.64, 14.74], [2.45, 3.15, 14.74], [0.0, 4.89, 14.92], [-0.0, 1.39, 15.7], [9.78, 8.33, 15.76], [3.19, 9.76, 16.08], [6.59, 9.76, 16.08], [4.89, 7.05, 16.92], [4.89, 2.71, 16.77], [2.28, 2.21, 17.11], [2.21, 7.54, 17.17], [7.57, 7.54, 17.16], [7.5, 2.21, 17.11], [7.03, 4.89, 17.49], [2.75, 4.9, 17.49], [9.78, 3.28, 17.94], [9.78, 6.49, 18.39], [1.39, 0.04, 18.5], [8.4, 0.04, 18.5], [4.89, 9.53, 19.05], [2.86, 7.31, 19.64], [6.91, 7.31, 19.64], [6.46, 2.2, 19.45], [3.32, 2.21, 19.45], [4.89, 4.86, 19.78], [8.17, 4.55, 20.3], [1.61, 4.56, 20.3], [4.87, 8.0, 33.26], [6.5, 6.37, 31.69], [4.87, 8.0, 30.01], [6.5, 6.37, 28.39], [4.87, 8.0, 26.73], [6.52, 6.5, 25.07], [4.87, 8.16, 23.13], [6.41, 6.14, 22.15], [8.13, 8.0, 33.26], [9.77, 6.37, 31.69], [8.13, 8.0, 30.01], [9.77, 6.37, 28.39], [8.13, 8.0, 26.73], [9.77, 6.51, 25.06], [8.13, 8.08, 23.28], [9.77, 6.38, 21.77], [1.61, 8.0, 33.26], [3.24, 6.37, 31.69], [1.61, 8.0, 30.01], [3.24, 6.37, 28.39], [1.61, 8.0, 26.73], [3.22, 6.49, 25.07], [1.62, 8.08, 23.28], [3.34, 6.14, 22.16], [4.87, 4.74, 33.26], [6.5, 3.11, 31.69], [4.87, 4.74, 30.01], [6.5, 3.11, 28.39], [4.87, 4.74, 26.73], [6.56, 2.97, 25.05], [4.88, 4.72, 23.82], [6.32, 3.22, 22.11], [8.13, 4.74, 33.26], [9.77, 3.11, 31.69], [8.13, 4.74, 30.01], [9.77, 3.11, 28.39], [8.13, 4.74, 26.73], [9.76, 2.98, 25.11], [8.24, 4.71, 23.56], [0.01, 1.92, 20.56], [1.61, 4.74, 33.26], [3.24, 3.11, 31.69], [1.61, 4.74, 30.01], [3.24, 3.11, 28.39], [1.61, 4.74, 26.73], [3.19, 2.97, 25.06], [1.5, 4.71, 23.56], [3.42, 3.22, 22.11], [4.87, 1.48, 33.26], [6.5, 9.64, 31.69], [4.87, 1.48, 30.01], [6.5, 9.64, 28.39], [4.87, 1.48, 26.73], [6.53, 9.64, 25.01], [4.87, 1.28, 23.29], [6.76, -0.06, 21.4], [8.13, 1.48, 33.26], [9.77, 9.64, 31.69], [8.13, 1.48, 30.01], [9.77, 9.64, 28.39], [8.13, 1.48, 26.73], [9.76, 9.65, 25.02], [8.24, 1.51, 23.16], [9.77, 8.93, 20.92], [1.61, 1.48, 33.26], [3.24, 9.64, 31.69], [1.61, 1.48, 30.01], [3.24, 9.64, 28.39], [1.61, 1.48, 26.73], [3.22, 9.63, 25.02], [1.51, 1.5, 23.19], [2.98, -0.05, 21.39]], "largest_force_eV_per_A": 0.048}, "notes_on_the_results": {"warnings": ["The joined cell has rearranged, moving an atom of Ag in MgAg by 1.7 Å, and another search could end elsewhere."]}, "run_times": ["structure search with the learned potential PET-MAD and D3 (138 atoms): 189 s on 16 vCPUs (AMD EPYC).", "r²SCAN+rVV10 relaxation of a slab in our DFT code, 7 runs (66 to 138 atoms): 40 to 515 s each on 16 vCPUs (Intel Xeon).", "r²SCAN+rVV10 single point of a slab in our DFT code, 7 runs (66 to 138 atoms): 88 to 941 s each on 16 vCPUs (Intel Xeon)."]}